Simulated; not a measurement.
{"subject": "a clean grain boundary", "material": "Cu (fcc)", "boundary": "Σ51 (117)[1-10] symmetric tilt boundary", "method": "Plane-wave PAW DFT in our DFT code, at 0 K, without vibrations or spin–orbit coupling. The cell is a periodic bicrystal of 48 atoms, with two equivalent boundaries about 12 Å apart. r²SCAN relaxed its atoms (to 0.01 eV/Å, from a shaken start in place of the program's test for saddles) and its third vector, with the other two held at r²SCAN's bulk lattice. The boundary's energy is the bicrystal's excess over the perfect crystal, on the same k-points in the plane. The work of separation is the energy to part one boundary into two faces in the same repeat, so it has no plastic work and no larger reconstruction. The faces are as the cut leaves them, and may keep part of the boundary. r²SCAN relaxed the faces on a coarser mesh, and their energy is on the bicrystal's. The values in PBEsol and RPBE are single points on r²SCAN's structures, scaled evenly to each method's own bulk volume. The bicrystal's mesh has 144 k-points, a Gaussian smearing of 0.15 eV is extrapolated to none, and the smooth cutoff's middle is 450 eV in r²SCAN, 450 eV in PBEsol and 450 eV in RPBE. The search for lower electronic states was on for these energies.", "search": "Potentials only proposed the structures. 1,466 trials, many with annealing, varied the grains' slide and the boundary's number of atoms, in repeats of up to 2 coincidence cells. Most ran on the learned potential NEP89, and the learned potential PET-MAD ranked the best. The first two searches, which were independent, ended on the same energy. r²SCAN relaxed 3 candidates, and this is the lowest that ended soundly, or the simplest within 0.003 J/m² plus 0.7% of it. The cut is the weakest that the potential found among 32 flat and wavy ones, with the two weakest compared in r²SCAN.", "lab_check": "This sort missed its lab check, of clean boundaries in metals. The median of three of our higher-energy boundaries stood for a polycrystal. The energies were measured hot, and ours are at 0 K. Works of separation are unchecked.", "our_tests": "These are of samples from all our crystals. Of 62 boundaries searched again, about three times as long and from other seeds, 4 fell by 3 to 5% in energy and no other by over 1%. In 30, grains 1.7 times as thick changed the energy by 1.3% on average (at most 6.5%), and the excess volume by 0.03 Å (10% of its mean). Relaxing 13 again, with no symmetry and the program's own tolerances and test for saddles, left 12 within 0.5%, while one grain of the other transformed. On six, VASP's r²SCAN was within 3% of our DFT code's in the work of separation, and in the energy within 4%, or 0.003 J/m² for a twin of 0.02.", "geometry": {"relation": "The upper grain is the lower one turned by 180° about the boundary's normal.", "disorientation_deg": 22.8, "lower_grain's_directions": {"x": "[1-10]", "y": "[77-2]"}, "r²SCAN_lattice_constants_A": [3.576, 3.576, 3.576], "in_series": ["symmetric tilt about [1-10], at 22.8° (the tilt angle, which is 0° on (001))"]}, "boundary_energy_J_m2": {"r²SCAN": 0.809, "PBEsol": 0.835, "RPBE": 0.654}, "work_of_separation_J_m2": {"r²SCAN": 3.04, "PBEsol": 3.2, "RPBE": 2.14}, "agreement": "The methods agree on the sign of the boundary's energy, and span 22% of r²SCAN's value. The methods agree on the sign of the work of separation, and span 35% of r²SCAN's value.", "r²SCAN_form": {"about": "A bond joins atoms within 3.05 Å. An atom is disturbed if its nearest shells, of twelve or more atoms, lie, as a root mean square, over a tenth of the shortest bond from their places in either grain. A hole's radius is the distance from its middle to the nearest nucleus. Counts are for one boundary.", "excess_volume_A3_per_A2": 0.26, "repeat_in_coincidence_cells": 1, "repeat's_area_A2": 22.8, "the_boundary's_plane_is": "no mirror or glide plane", "disturbed_atoms_per_nm2": 57.0, "net_bonds_missing_per_nm2": 8.8, "bonds_cut_in_separation_per_nm2": 61.3, "shortest_distances_A": {"bicrystal": {"Cu–Cu": 2.38}, "bulk": {"Cu–Cu": 2.53}}, "roomiest_hole's_radius_A": {"bicrystal": 1.95, "bulk": 1.79}}, "r²SCAN_sites": {"about": "The 12 most disturbed of the boundary's unlike sites, and then the bulk's.", "columns": ["element", "height_over_the_boundary_A", "in_each_repeat", "bonds", "shortest_bond_A", "mean_bond_A", "voronoi_volume_A3", "bader_charge_e"], "rows": [["Cu", -0.95, 1, 11, 2.39, 2.55, 12.2, 0.02], ["Cu", 0.98, 1, 13, 2.53, 2.7, 13.5, 0.06], ["Cu", -0.27, 1, 11, 2.38, 2.52, 11.6, -0.03], ["Cu", 0.65, 1, 12, 2.46, 2.53, 11.4, -0.02], ["Cu", 1.12, 1, 12, 2.39, 2.56, 11.8, -0.01], ["Cu", 2.1, 1, 12, 2.38, 2.56, 11.7, 0.0], ["Cu", -1.82, 1, 12, 2.39, 2.53, 11.3, -0.04], ["Cu", -0.78, 1, 12, 2.44, 2.54, 11.5, -0.02], ["Cu", -2.82, 1, 11, 2.44, 2.51, 11.7, -0.01], ["Cu", -3.37, 1, 11, 2.44, 2.49, 11.4, -0.01], ["Cu", 3.03, 1, 11, 2.41, 2.52, 11.8, -0.01], ["Cu", 3.51, 1, 11, 2.41, 2.52, 11.8, -0.01], ["Cu", "bulk", null, 12, 2.53, 2.53, 11.4, 0.0]]}, "r²SCAN_other_forms": [{"repeat_in_coincidence_cells": 1, "boundary_energy_J_m2": 0.818, "excess_volume_A3_per_A2": 0.2}, {"repeat_in_coincidence_cells": 1, "boundary_energy_J_m2": 0.846, "excess_volume_A3_per_A2": 0.23}], "r²SCAN_structure": {"about": "The relaxed bicrystal, in Cartesian Å. One boundary lies at z = 12.28, and the other at about 0.", "cell": [[2.528, 0.0, 0.0], [1.264, 9.028, 0.0], [0.0, 0.0, 24.555]], "atoms": ["Cu 1.90 8.28 0.65", "Cu 1.90 4.38 0.98", "Cu 0.63 1.88 1.12", "Cu 3.16 6.63 2.10", "Cu 1.90 0.21 2.57", "Cu 1.90 2.73 3.03", "Cu 1.90 5.09 3.51", "Cu 1.90 7.63 4.04", "Cu 0.63 1.11 4.55", "Cu 0.63 3.54 5.05", "Cu 3.16 6.01 5.50", "Cu 3.16 8.56 6.04", "Cu 1.90 1.96 6.59", "Cu 1.90 4.41 7.02", "Cu 1.90 6.95 7.45", "Cu 0.63 0.40 8.12", "Cu 0.63 2.81 8.64", "Cu 3.16 5.38 8.91", "Cu 3.16 7.76 9.46", "Cu 1.90 1.20 10.28", "Cu 1.90 3.98 10.46", "Cu 3.16 5.95 11.32", "Cu 1.90 8.22 11.49", "Cu 0.63 2.67 12.01", "Cu 1.90 0.74 12.93", "Cu 1.90 4.64 13.25", "Cu 3.16 7.15 13.39", "Cu 0.63 2.40 14.37", "Cu 1.90 8.81 14.85", "Cu 1.90 6.30 15.31", "Cu 1.90 3.94 15.79", "Cu 1.90 1.40 16.32", "Cu 3.16 7.92 16.82", "Cu 3.16 5.49 17.32", "Cu 0.63 3.01 17.78", "Cu 0.63 0.47 18.31", "Cu 1.90 7.06 18.87", "Cu 1.90 4.62 19.30", "Cu 1.90 2.08 19.73", "Cu 3.16 8.63 20.39", "Cu 3.16 6.21 20.92", "Cu 0.63 3.65 21.18", "Cu 0.63 1.27 21.74", "Cu 1.90 7.83 22.56", "Cu 1.90 5.05 22.74", "Cu 0.63 3.07 23.60", "Cu 1.90 0.80 23.77", "Cu 3.16 6.36 24.28"]}, "run_times": ["search for the boundary's low forms, on the learned potential NEP89 (in LAMMPS) and the learned potential PET-MAD, 2 runs: 285 to 338 s each on 16 vCPUs (AMD EPYC, Intel Xeon).", "r²SCAN relaxation of the bulk, in our DFT code (1 atoms): 13 s on 16 vCPUs (AMD EPYC).", "r²SCAN relaxation of one form of the boundary, with single points of it and of the perfect crystal, in our DFT code, 3 runs (46 to 48 atoms): 94 to 122 s each on 16 vCPUs (AMD EPYC).", "r²SCAN single points of the bicrystal and the perfect crystal, in our DFT code, 3 runs (24 to 48 atoms): 451 to 592 s each on 16 vCPUs (AMD EPYC).", "search for the weakest cut, on the learned potential PET-MAD (48 atoms): 32 s on 16 vCPUs (AMD EPYC).", "r²SCAN relaxation and single point of the cleaved cell, in our DFT code, 2 runs (48 atoms): 455 to 572 s each on 16 vCPUs (AMD EPYC).", "PBEsol relaxation of the bulk, in our DFT code (1 atoms): 12 s on 16 vCPUs (AMD EPYC).", "PBEsol single points of the bicrystal and the perfect crystal, in our DFT code (25 atoms): 280 s on 16 vCPUs (AMD EPYC).", "PBEsol single point of the cleaved cell, in our DFT code (48 atoms): 316 s on 16 vCPUs (Intel Xeon).", "RPBE relaxation of the bulk, in our DFT code (1 atoms): 13 s on 16 vCPUs (AMD EPYC).", "RPBE single points of the bicrystal and the perfect crystal, in our DFT code (25 atoms): 271 s on 16 vCPUs (AMD EPYC).", "RPBE single point of the cleaved cell, in our DFT code (48 atoms): 180 s on 16 vCPUs (AMD EPYC)."]}